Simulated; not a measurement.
{"material": "amorphous Zr₀.₆Al₀.₄O₁.₈ on InSb", "family": "amorphous insulators on silicon, germanium and other cubic channels", "design": {"channel": "InSb", "host": "Zr", "guest": "Al", "share": 0.4, "nitrogen": 0}, "what": "one periodic stack of amorphous Zr₀.₆Al₀.₄O₁.₈ and InSb(001), with two interfaces", "formula": "Al26In48Zr39O129Sb40", "method": "A stack is periodic, with two abrupt interfaces on InSb(001), and has no native oxide, interlayer, hydrogen or fixed charge. Both of the channel's faces end in In. The insulator has just enough extra anions to take the electrons of the faces' cut bonds. The insulator was melted and quenched between the faces by the learned potential PET-MAD, with every mass set to 25 u, under restraints that keep the channel whole, its back bonds free of anions, the anions apart and the film unpolarised. Then r²SCAN relaxed it for up to about eight steps at one k-point, with the channel's inner planes held, and lined up the two sides by the potentials at their atoms. The insulator's edges are medians over 6 cells of the glass alone, which PET-MAD quenched and r²SCAN relaxed. They are from PBE0 with 1/ε∞ of exact exchange, in one snapshot of PET-MAD's zero-point and 300 K vibrations. The channel's edges are HSE06's at r²SCAN's lattice, with the valence edge raised as spin–orbit coupling raises r²SCAN's. The code is our DFT code, but for the channel's lattice and spin–orbit shift and the glass's ε∞, which are VASP's.", "check_against_measurements": {"summary": "This method failed its check, against internal photoemission from one group on 12 channels and photoemission from seven groups on silicon. Between channels, a change in the insulator's conduction edge over the channel's valence edge was 0.68 eV off (root mean square), where 0.5 was allowed and predicting no change gives 0.70. A change of insulator was 0.69 eV off for electrons, against 0.64, and 0.87 for holes, against 0.92. Without silica, both were about twice as far off as predicting no change. Against internal photoemission, the conduction edges of insulators other than silica lay 0.5 eV too low on silicon, on average, and 0.5 eV too high on germanium. Barriers for holes were 0.7 eV too high on average, and Al₂O₃'s and HfO₂'s on silicon 0.9 to 2.3 eV too high. Nine of the alloy channels weren't compared, SiGe among them. The channel's gap, which the barrier for electrons subtracts, is unchecked, as are the density, the permittivity and the bonds.", "properties": {}}, "caveats": ["The potential feels no long-range field, and it sets where the ions near the interface end up, and so the interface's dipole. Melting eight pairs again in r²SCAN moved their mean barriers by up to 0.7 eV, and the standard errors leave that out.", "A stack has a gap if r²SCAN gives it over 0.3 eV at its one k-point. The others are averaged in, and the mean is unsound if they are the majority.", "By our own rule, a cell is partly crystallised if its cations' strongest Bragg peak is over half a perfect crystal's. Glassy ones have 0.15 to 0.4 of it, and some lie between.", "The hybrid's gaps of these glasses can miss those of real films by about 2 eV either way. Silica's is 9.9 eV against a measured 8.9 (Afanas'ev and Stesmans, 2000)."], "caution": "Some of these results are doubtful; see the notes after them.", "this_stack": {"electron_barrier_ev": 2.956, "hole_barrier_ev": 3.108, "r2scan_gap_at_one_k_point_ev": 0.985}, "mean_of_all_stacks": {"electron_barrier_ev": 2.951, "hole_barrier_ev": 3.113, "percent_with_a_gap": 100.0}, "partly_crystallised": false, "strongest_bragg_peak_of_the_cations": 0.173, "mean_atom_of_the_channel_faces": {"bonds_to_insulator_anions": 2.375, "bonds_to_insulator_cations": 0.312, "bonds_along_the_face": 0.0, "share_with_under_four_bonds": 0.0}, "largest_force_left_ev_angstrom": 0.199, "quench_ps": 13.8, "structure_from_learned_potential": {"lattice_angstrom": [[13.113, 0.0, 0.0], [0.0, 13.113, 0.0], [0.0, 0.0, 32.772]], "sites_fractional": [["In", 0.9539, 0.9559, 0.4836], ["In", 0.2446, 0.2051, 0.504], ["In", 0.0513, 0.514, 0.5128], ["In", 0.2575, 0.736, 0.5051], ["In", 0.518, 0.987, 0.4744], ["In", 0.6883, 0.2177, 0.4973], ["In", 0.5088, 0.5435, 0.5158], ["In", 0.7424, 0.7481, 0.5095], ["Sb", 0.1322, 0.3644, 0.4565], ["Sb", 0.378, 0.1285, 0.4435], ["Sb", 0.1289, 0.8617, 0.4483], ["Sb", 0.377, 0.6185, 0.4505], ["Sb", 0.6114, 0.3906, 0.4564], ["Sb", 0.8619, 0.1333, 0.4519], ["Sb", 0.6475, 0.8496, 0.4398], ["Sb", 0.8809, 0.6146, 0.4621], ["In", 0.9986, 0.2514, 0.402], ["In", 0.2441, 0.9965, 0.3993], ["In", 0.9916, 0.7391, 0.4025], ["In", 0.2466, 0.4949, 0.4016], ["In", 0.5076, 0.2626, 0.3994], ["In", 0.7528, 0.0034, 0.3984], ["In", 0.4948, 0.7437, 0.3987], ["In", 0.754, 0.5019, 0.4046], ["Sb", 0.125, 0.125, 0.3501], ["Sb", 0.375, 0.375, 0.3501], ["Sb", 0.125, 0.625, 0.3501], ["Sb", 0.375, 0.875, 0.3501], ["Sb", 0.625, 0.125, 0.3501], ["Sb", 0.875, 0.375, 0.3501], ["Sb", 0.625, 0.625, 0.3501], ["Sb", 0.875, 0.875, 0.3501], ["In", 0.0, 0.0, 0.3001], ["In", 0.25, 0.25, 0.3001], ["In", 0.0, 0.5, 0.3001], ["In", 0.25, 0.75, 0.3001], ["In", 0.5, 0.0, 0.3001], ["In", 0.75, 0.25, 0.3001], ["In", 0.5, 0.5, 0.3001], ["In", 0.75, 0.75, 0.3001], ["Sb", 0.125, 0.375, 0.2501], ["Sb", 0.375, 0.125, 0.2501], ["Sb", 0.125, 0.875, 0.2501], ["Sb", 0.375, 0.625, 0.2501], ["Sb", 0.625, 0.375, 0.2501], ["Sb", 0.875, 0.125, 0.2501], ["Sb", 0.625, 0.875, 0.2501], ["Sb", 0.875, 0.625, 0.2501], ["In", 0.0, 0.25, 0.2001], ["In", 0.25, 0.0, 0.2001], ["In", 0.0, 0.75, 0.2001], ["In", 0.25, 0.5, 0.2001], ["In", 0.5, 0.25, 0.2001], ["In", 0.75, 0.0, 0.2001], ["In", 0.5, 0.75, 0.2001], ["In", 0.75, 0.5, 0.2001], ["Sb", 0.125, 0.125, 0.15], ["Sb", 0.375, 0.375, 0.15], ["Sb", 0.125, 0.625, 0.15], ["Sb", 0.375, 0.875, 0.15], ["Sb", 0.625, 0.125, 0.15], ["Sb", 0.875, 0.375, 0.15], ["Sb", 0.625, 0.625, 0.15], ["Sb", 0.875, 0.875, 0.15], ["In", 0.9993, 0.9997, 0.1006], ["In", 0.2579, 0.2456, 0.0975], ["In", 0.0027, 0.5013, 0.0996], ["In", 0.2579, 0.7418, 0.0994], ["In", 0.5008, 0.0031, 0.0989], ["In", 0.7544, 0.246, 0.0982], ["In", 0.5087, 0.4937, 0.1013], ["In", 0.7568, 0.7455, 0.0992], ["Sb", 0.1306, 0.378, 0.0504], ["Sb", 0.4013, 0.1401, 0.0453], ["Sb", 0.1229, 0.8658, 0.0529], ["Sb", 0.3975, 0.6228, 0.0497], ["Sb", 0.6405, 0.3879, 0.0464], ["Sb", 0.879, 0.1207, 0.0495], ["Sb", 0.633, 0.8767, 0.0513], ["Sb", 0.8967, 0.6384, 0.048], ["In", 0.0219, 0.2349, 0.0023], ["In", 0.2405, 0.0176, 0.0186], ["In", 0.9827, 0.7977, 0.9907], ["In", 0.2869, 0.4748, 0.0056], ["In", 0.5114, 0.2941, 0.9874], ["In", 0.7692, 0.9766, 0.9978], ["In", 0.5493, 0.725, 0.0007], ["In", 0.7663, 0.5247, 0.9981], ["Zr", 0.1303, 0.5572, 0.7267], ["O", 0.6383, 0.4437, 0.8625], ["O", 0.4709, 0.4744, 0.7052], ["Al", 0.6037, 0.8339, 0.6159], ["O", 0.8109, 0.1835, 0.8053], ["O", 0.8967, 0.2727, 0.9586], ["O", 0.6395, 0.3294, 0.6624], ["Zr", 0.8866, 0.8164, 0.8102], ["O", 0.3749, 0.0793, 0.7596], ["O", 0.8502, 0.0441, 0.7327], ["O", 0.3537, 0.7533, 0.6346], ["O", 0.4998, 0.1463, 0.899], ["O", 0.7946, 0.484, 0.9392], ["Al", 0.5157, 0.5678, 0.67], ["Zr", 0.9875, 0.2593, 0.9047], ["Al", 0.7808, 0.1435, 0.6136], ["O", 0.911, 0.9333, 0.971], ["Zr", 0.0341, 0.127, 0.6556], ["O", 0.1232, 0.0709, 0.8985], ["O", 0.1668, 0.077, 0.8071], ["O", 0.0281, 0.7329, 0.8353], ["Zr", 0.372, 0.9001, 0.6442], ["Zr", 0.2247, 0.6678, 0.9196], ["O", 0.3798, 0.9188, 0.7072], ["O", 0.7342, 0.9871, 0.8756], ["O", 0.3639, 0.1298, 0.8346], ["O", 0.096, 0.659, 0.7706], ["O", 0.6417, 0.567, 0.6415], ["O", 0.8674, 0.1061, 0.6521], ["O", 0.3622, 0.3561, 0.9726], ["O", 0.6298, 0.2347, 0.5566], ["O", 0.8649, 0.6694, 0.7885], ["O", 0.2474, 0.0453, 0.5276], ["O", 0.828, 0.854, 0.7117], ["O", 0.9806, 0.6609, 0.5838], ["O", 0.9876, 0.1929, 0.708], ["O", 0.6456, 0.1302, 0.6272], ["Al", 0.3646, 0.997, 0.5505], ["O", 0.4187, 0.5625, 0.6326], ["O", 0.3901, 0.5314, 0.5597], ["Zr", 0.7124, 0.9637, 0.7337], ["O", 0.4407, 0.9113, 0.8], ["O", 0.0262, 0.31, 0.7775], ["O", 0.988, 0.8764, 0.7708], ["Zr", 0.5889, 0.5984, 0.8413], ["O", 0.1085, 0.4749, 0.8215], ["O", 0.0197, 0.8955, 0.8985], ["Zr", 0.2838, 0.178, 0.6919], ["Zr", 0.8711, 0.9512, 0.9065], ["Al", 0.7352, 0.3398, 0.7063], ["O", 0.5465, 0.7572, 0.9385], ["Zr", 0.0528, 0.0547, 0.8446], ["O", 0.8857, 0.7173, 0.9458], ["Al", 0.8945, 0.3308, 0.6289], ["O", 0.0131, 0.9621, 0.6871], ["Al", 0.5284, 0.8454, 0.8316], ["O", 0.0966, 0.7877, 0.6233], ["Zr", 0.1792, 0.9117, 0.9103], ["Al", 0.2479, 0.933, 0.7212], ["O", 0.295, 0.1937, 0.9195], ["O", 0.7062, 0.0911, 0.9577], ["Al", 0.8477, 0.1609, 0.702], ["O", 0.2986, 0.8079, 0.927], ["O", 0.2332, 0.0027, 0.9546], ["O", 0.8519, 0.8012, 0.8744], ["Zr", 0.7593, 0.0483, 0.8215], ["Zr", 0.1415, 0.3256, 0.6048], ["O", 0.4477, 0.7626, 0.8595], ["O", 0.2741, 0.2619, 0.7434], ["O", 0.0212, 0.3949, 0.8875], ["Zr", 0.7318, 0.7353, 0.9284], ["O", 0.8838, 0.8555, 0.6021], ["Zr", 0.9948, 0.5342, 0.6228], ["Zr", 0.9821, 0.5816, 0.8101], ["O", 0.2634, 0.6298, 0.7055], ["O", 0.1058, 0.2495, 0.9416], ["O", 0.4213, 0.1547, 0.6702], ["O", 0.7326, 0.8846, 0.9401], ["O", 0.1313, 0.6452, 0.5255], ["O", 0.7766, 0.9086, 0.7886], ["O", 0.0573, 0.4549, 0.5766], ["O", 0.8864, 0.1112, 0.9101], ["Zr", 0.1737, 0.3627, 0.7783], ["O", 0.5015, 0.971, 0.9481], ["Al", 0.3673, 0.6501, 0.5922], ["Zr", 0.1422, 0.971, 0.5627], ["Zr", 0.9711, 0.3587, 0.7188], ["O", 0.8562, 0.4643, 0.8156], ["O", 0.3802, 0.7354, 0.55], ["O", 0.0006, 0.2, 0.846], ["O", 0.6329, 0.0321, 0.7827], ["O", 0.8384, 0.8801, 0.5183], ["O", 0.6897, 0.6605, 0.9803], ["Zr", 0.2112, 0.7031, 0.6551], ["Al", 0.9327, 0.9331, 0.7274], ["Zr", 0.7959, 0.4827, 0.8811], ["O", 0.7989, 0.4746, 0.6978], ["O", 0.4446, 0.4483, 0.7818], ["O", 0.8479, 0.4714, 0.6193], ["Al", 0.6386, 0.6206, 0.5876], ["O", 0.4864, 0.3595, 0.6042], ["O", 0.1037, 0.007, 0.6205], ["O", 0.3314, 0.9823, 0.8827], ["Zr", 0.3824, 0.5774, 0.7472], ["O", 0.1449, 0.1323, 0.9977], ["O", 0.9106, 0.9871, 0.8385], ["Al", 0.1812, 0.1334, 0.9434], ["Al", 0.8652, 0.7271, 0.6001], ["O", 0.9125, 0.5902, 0.8701], ["O", 0.2509, 0.495, 0.7624], ["O", 0.2513, 0.4158, 0.889], ["O", 0.1793, 0.8973, 0.8462], ["O", 0.2781, 0.5731, 0.9577], ["Zr", 0.7876, 0.5165, 0.7584], ["O", 0.4385, 0.3505, 0.8965], ["O", 0.2891, 0.3193, 0.8165], ["O", 0.6673, 0.5753, 0.7906], ["Zr", 0.5801, 0.29, 0.8786], ["Al", 0.373, 0.6748, 0.832], ["Zr", 0.7722, 0.2133, 0.9301], ["Zr", 0.608, 0.0347, 0.9114], ["Zr", 0.9843, 0.7152, 0.8965], ["O", 0.5824, 0.6967, 0.5192], ["O", 0.5467, 0.9259, 0.8732], ["Zr", 0.4871, 0.9765, 0.747], ["O", 0.9932, 0.9924, 0.5468], ["O", 0.4567, 0.0823, 0.5657], ["O", 0.2028, 0.8551, 0.6802], ["O", 0.4291, 0.5609, 0.8553], ["Al", 0.3876, 0.4475, 0.6035], ["O", 0.7804, 0.0485, 0.5754], ["O", 0.1232, 0.4027, 0.72], ["O", 0.106, 0.7617, 0.9396], ["O", 0.0863, 0.601, 0.6676], ["Al", 0.7773, 0.7514, 0.6845], ["Zr", 0.6021, 0.0608, 0.5696], ["O", 0.7552, 0.6838, 0.5728], ["O", 0.9954, 0.2363, 0.6145], ["Zr", 0.1741, 0.7653, 0.805], ["O", 0.622, 0.4985, 0.5641], ["O", 0.9684, 0.5137, 0.7476], ["Al", 0.1104, 0.7135, 0.5737], ["O", 0.2304, 0.8897, 0.7706], ["O", 0.852, 0.2981, 0.6792], ["O", 0.3029, 0.6914, 0.7851], ["O", 0.0091, 0.3996, 0.6538], ["Al", 0.1271, 0.4668, 0.8758], ["Zr", 0.5743, 0.1844, 0.6812], ["Zr", 0.8942, 0.3025, 0.8133], ["O", 0.2674, 0.3994, 0.6159], ["O", 0.1809, 0.2508, 0.5568], ["O", 0.4805, 0.6469, 0.79], ["O", 0.4344, 0.906, 0.5207], ["O", 0.4942, 0.2945, 0.8255], ["Al", 0.5055, 0.7945, 0.5449], ["O", 0.2114, 0.0511, 0.7012], ["O", 0.6918, 0.8054, 0.6516], ["O", 0.8469, 0.6627, 0.65], ["Al", 0.0899, 0.8988, 0.6527], ["O", 0.6832, 0.1732, 0.8774], ["O", 0.5003, 0.2617, 0.7372], ["O", 0.6967, 0.6316, 0.8831], ["Al", 0.7726, 0.5454, 0.6549], ["O", 0.7171, 0.1981, 0.7129], ["O", 0.7286, 0.6592, 0.7202], ["O", 0.5448, 0.7193, 0.5958], ["O", 0.5003, 0.6612, 0.7098], ["O", 0.2501, 0.6928, 0.8569], ["O", 0.2216, 0.6458, 0.5982], ["Al", 0.8668, 0.9469, 0.5651], ["O", 0.8391, 0.3486, 0.7539], ["O", 0.1714, 0.2172, 0.6521], ["O", 0.5113, 0.9206, 0.6331], ["Al", 0.5268, 0.3946, 0.7428], ["Zr", 0.3936, 0.2228, 0.7842], ["O", 0.1586, 0.827, 0.5484], ["O", 0.7915, 0.2755, 0.6015], ["O", 0.1021, 0.5901, 0.8975], ["Zr", 0.6042, 0.7047, 0.7547], ["Zr", 0.2924, 0.9939, 0.8174], ["O", 0.6275, 0.2944, 0.94], ["O", 0.6246, 0.0727, 0.5081], ["O", 0.833, 0.3212, 0.8784], ["Al", 0.3737, 0.1129, 0.8881], ["O", 0.6063, 0.8909, 0.5653], ["O", 0.6216, 0.7583, 0.816], ["Zr", 0.3912, 0.4138, 0.8425], ["O", 0.5889, 0.0388, 0.7057], ["O", 0.6589, 0.4121, 0.7432], ["Zr", 0.4456, 0.8579, 0.9151], ["Al", 0.3197, 0.3295, 0.922], ["O", 0.5971, 0.8539, 0.7394], ["Zr", 0.6318, 0.3508, 0.5972], ["O", 0.2973, 0.9531, 0.5944]]}, "structure_after_r2scan": {"lattice_angstrom": [[13.113, 0.0, 0.0], [0.0, 13.113, 0.0], [0.0, 0.0, 32.772]], "sites_fractional": [["In", 0.9507, 0.9512, 0.4852], ["In", 0.2419, 0.196, 0.507], ["In", 0.0491, 0.5057, 0.5124], ["In", 0.25, 0.7337, 0.5064], ["In", 0.5103, 0.9781, 0.4777], ["In", 0.6859, 0.2114, 0.4971], ["In", 0.4957, 0.5306, 0.516], ["In", 0.7388, 0.7409, 0.5091], ["Sb", 0.1341, 0.3575, 0.4576], ["Sb", 0.3757, 0.1223, 0.446], ["Sb", 0.1246, 0.8604, 0.449], ["Sb", 0.3722, 0.6179, 0.4517], ["Sb", 0.608, 0.3854, 0.4567], ["Sb", 0.8609, 0.1289, 0.4529], ["Sb", 0.6414, 0.845, 0.4414], ["Sb", 0.8789, 0.6088, 0.4625], ["In", 0.9973, 0.2497, 0.4027], ["In", 0.2413, 0.9944, 0.3996], ["In", 0.9894, 0.7359, 0.4028], ["In", 0.245, 0.492, 0.4022], ["In", 0.5034, 0.2578, 0.4003], ["In", 0.7501, 0.0002, 0.3992], ["In", 0.4905, 0.7394, 0.3984], ["In", 0.7509, 0.498, 0.4051], ["Sb", 0.125, 0.125, 0.3501], ["Sb", 0.375, 0.375, 0.3501], ["Sb", 0.125, 0.625, 0.3501], ["Sb", 0.375, 0.875, 0.3501], ["Sb", 0.625, 0.125, 0.3501], ["Sb", 0.875, 0.375, 0.3501], ["Sb", 0.625, 0.625, 0.3501], ["Sb", 0.875, 0.875, 0.3501], ["In", 0.0, 0.0, 0.3001], ["In", 0.25, 0.25, 0.3001], ["In", 0.0, 0.5, 0.3001], ["In", 0.25, 0.75, 0.3001], ["In", 0.5, 0.0, 0.3001], ["In", 0.75, 0.25, 0.3001], ["In", 0.5, 0.5, 0.3001], ["In", 0.75, 0.75, 0.3001], ["Sb", 0.125, 0.375, 0.2501], ["Sb", 0.375, 0.125, 0.2501], ["Sb", 0.125, 0.875, 0.2501], ["Sb", 0.375, 0.625, 0.2501], ["Sb", 0.625, 0.375, 0.2501], ["Sb", 0.875, 0.125, 0.2501], ["Sb", 0.625, 0.875, 0.2501], ["Sb", 0.875, 0.625, 0.2501], ["In", 0.0, 0.25, 0.2001], ["In", 0.25, 0.0, 0.2001], ["In", 0.0, 0.75, 0.2001], ["In", 0.25, 0.5, 0.2001], ["In", 0.5, 0.25, 0.2001], ["In", 0.75, 0.0, 0.2001], ["In", 0.5, 0.75, 0.2001], ["In", 0.75, 0.5, 0.2001], ["Sb", 0.125, 0.125, 0.15], ["Sb", 0.375, 0.375, 0.15], ["Sb", 0.125, 0.625, 0.15], ["Sb", 0.375, 0.875, 0.15], ["Sb", 0.625, 0.125, 0.15], ["Sb", 0.875, 0.375, 0.15], ["Sb", 0.625, 0.625, 0.15], ["Sb", 0.875, 0.875, 0.15], ["In", 0.9977, 0.0006, 0.0995], ["In", 0.2544, 0.248, 0.0973], ["In", 0.9977, 0.5067, 0.1001], ["In", 0.252, 0.7471, 0.0989], ["In", 0.4988, 0.0052, 0.0981], ["In", 0.752, 0.2469, 0.0976], ["In", 0.5067, 0.496, 0.101], ["In", 0.7527, 0.7487, 0.0989], ["Sb", 0.125, 0.3833, 0.0518], ["Sb", 0.3925, 0.1385, 0.0434], ["Sb", 0.1144, 0.8638, 0.049], ["Sb", 0.3907, 0.6253, 0.0502], ["Sb", 0.6332, 0.3862, 0.0459], ["Sb", 0.8741, 0.1206, 0.0477], ["Sb", 0.6283, 0.8777, 0.0496], ["Sb", 0.8892, 0.6396, 0.0462], ["In", 0.0131, 0.2475, 0.003], ["In", 0.2265, 0.0219, 0.0159], ["In", 0.9661, 0.796, 0.987], ["In", 0.2777, 0.4813, 0.0062], ["In", 0.497, 0.2941, 0.9885], ["In", 0.7598, 0.9794, 0.9946], ["In", 0.5359, 0.7278, 0.0004], ["In", 0.7538, 0.5265, 0.9973], ["Zr", 0.1119, 0.55, 0.726], ["O", 0.6205, 0.4423, 0.8626], ["O", 0.4541, 0.4667, 0.7036], ["Al", 0.5945, 0.8377, 0.621], ["O", 0.7844, 0.1797, 0.8028], ["O", 0.8883, 0.2678, 0.957], ["O", 0.6269, 0.3237, 0.6609], ["Zr", 0.8722, 0.8095, 0.8088], ["O", 0.3586, 0.083, 0.7559], ["O", 0.826, 0.0323, 0.7344], ["O", 0.3352, 0.7422, 0.6352], ["O", 0.4828, 0.1446, 0.8978], ["O", 0.7757, 0.479, 0.9389], ["Al", 0.5025, 0.56, 0.6684], ["Zr", 0.9828, 0.2461, 0.905], ["Al", 0.7721, 0.1361, 0.6144], ["O", 0.895, 0.9276, 0.9653], ["Zr", 0.0254, 0.1181, 0.6605], ["O", 0.0929, 0.1176, 0.8981], ["O", 0.1482, 0.0652, 0.8107], ["O", 0.0128, 0.7221, 0.8362], ["Zr", 0.3552, 0.8891, 0.6461], ["Zr", 0.2049, 0.6656, 0.9184], ["O", 0.3606, 0.9176, 0.7077], ["O", 0.7158, 0.9912, 0.8681], ["O", 0.3466, 0.1244, 0.8334], ["O", 0.0771, 0.6532, 0.7692], ["O", 0.6277, 0.5608, 0.6399], ["O", 0.8527, 0.0976, 0.6544], ["O", 0.3485, 0.3597, 0.974], ["O", 0.6219, 0.2304, 0.5553], ["O", 0.8488, 0.6632, 0.7884], ["O", 0.2406, 0.0345, 0.5279], ["O", 0.8279, 0.8407, 0.7096], ["O", 0.9698, 0.652, 0.5831], ["O", 0.9682, 0.1836, 0.7117], ["O", 0.6356, 0.1244, 0.6263], ["Al", 0.3566, 0.9887, 0.5522], ["O", 0.4058, 0.5529, 0.6307], ["O", 0.3725, 0.5186, 0.5585], ["Zr", 0.6946, 0.9345, 0.7241], ["O", 0.4236, 0.9141, 0.7984], ["O", 0.0065, 0.3096, 0.7788], ["O", 0.9765, 0.8693, 0.7711], ["Zr", 0.5732, 0.5946, 0.8408], ["O", 0.0941, 0.4761, 0.8216], ["O", 0.013, 0.9365, 0.8931], ["Zr", 0.2749, 0.1673, 0.696], ["Zr", 0.8514, 0.9537, 0.9012], ["Al", 0.7207, 0.3359, 0.7055], ["O", 0.5315, 0.7573, 0.9375], ["Zr", 0.0286, 0.0556, 0.8462], ["O", 0.8632, 0.71, 0.9447], ["Al", 0.8846, 0.3203, 0.6294], ["O", 0.9991, 0.9582, 0.6883], ["Al", 0.5072, 0.8441, 0.8301], ["O", 0.0806, 0.782, 0.6231], ["Zr", 0.1654, 0.9105, 0.9098], ["Al", 0.2288, 0.927, 0.7217], ["O", 0.2828, 0.1974, 0.9201], ["O", 0.6906, 0.0908, 0.9563], ["Al", 0.8296, 0.1519, 0.7039], ["O", 0.2792, 0.8066, 0.928], ["O", 0.2048, 0.0122, 0.9514], ["O", 0.8453, 0.7999, 0.8734], ["Zr", 0.745, 0.0363, 0.8111], ["Zr", 0.1316, 0.3105, 0.6065], ["O", 0.4212, 0.7656, 0.8578], ["O", 0.2563, 0.2595, 0.7447], ["O", 0.0073, 0.3793, 0.882], ["Zr", 0.7092, 0.736, 0.9276], ["O", 0.8697, 0.8484, 0.6027], ["Zr", 0.986, 0.5215, 0.6209], ["Zr", 0.9649, 0.5731, 0.8081], ["O", 0.2463, 0.6218, 0.7048], ["O", 0.0986, 0.2715, 0.9455], ["O", 0.4101, 0.1467, 0.671], ["O", 0.7144, 0.8884, 0.9344], ["O", 0.1216, 0.6413, 0.5248], ["O", 0.7577, 0.8872, 0.7823], ["O", 0.05, 0.4417, 0.5756], ["O", 0.8669, 0.1101, 0.9078], ["Zr", 0.1555, 0.3588, 0.779], ["O", 0.4866, 0.9699, 0.946], ["Al", 0.3457, 0.6363, 0.5922], ["Zr", 0.1345, 0.9663, 0.5646], ["Zr", 0.954, 0.3513, 0.7196], ["O", 0.8355, 0.4598, 0.8143], ["O", 0.3728, 0.7247, 0.5528], ["O", 0.9692, 0.1948, 0.8434], ["O", 0.6136, 0.0194, 0.7775], ["O", 0.8334, 0.874, 0.5183], ["O", 0.6729, 0.6597, 0.9797], ["Zr", 0.1933, 0.6964, 0.6555], ["Al", 0.9191, 0.9274, 0.7287], ["Zr", 0.7749, 0.4746, 0.8807], ["O", 0.7825, 0.4709, 0.6963], ["O", 0.4249, 0.4396, 0.7805], ["O", 0.8377, 0.4646, 0.618], ["Al", 0.6253, 0.6213, 0.5824], ["O", 0.4757, 0.3491, 0.602], ["O", 0.0902, 0.0006, 0.6221], ["O", 0.3115, 0.9846, 0.884], ["Zr", 0.3646, 0.5693, 0.746], ["O", 0.1359, 0.1429, 0.9985], ["O", 0.8904, 0.9806, 0.8334], ["Al", 0.1654, 0.1482, 0.9438], ["Al", 0.8569, 0.7194, 0.5991], ["O", 0.8954, 0.576, 0.8694], ["O", 0.2326, 0.49, 0.762], ["O", 0.2357, 0.4172, 0.8895], ["O", 0.1796, 0.8776, 0.8478], ["O", 0.262, 0.5772, 0.9577], ["Zr", 0.7688, 0.5112, 0.7574], ["O", 0.4209, 0.3518, 0.8978], ["O", 0.2704, 0.317, 0.8178], ["O", 0.6492, 0.5708, 0.7897], ["Zr", 0.5609, 0.2875, 0.8801], ["Al", 0.3556, 0.6684, 0.8314], ["Zr", 0.7577, 0.2159, 0.9294], ["Zr", 0.5955, 0.0342, 0.9085], ["Zr", 0.9602, 0.695, 0.8958], ["O", 0.577, 0.6816, 0.528], ["O", 0.5286, 0.9235, 0.8718], ["Zr", 0.4747, 0.9804, 0.7461], ["O", 0.985, 0.9853, 0.5482], ["O", 0.4487, 0.077, 0.5639], ["O", 0.1845, 0.8473, 0.681], ["O", 0.4164, 0.5577, 0.8551], ["Al", 0.3757, 0.4357, 0.6025], ["O", 0.7732, 0.0434, 0.5755], ["O", 0.1055, 0.3959, 0.7203], ["O", 0.0809, 0.7671, 0.9334], ["O", 0.069, 0.5933, 0.6669], ["Al", 0.7658, 0.7431, 0.6844], ["Zr", 0.5949, 0.058, 0.5691], ["O", 0.7486, 0.6777, 0.5716], ["O", 0.9855, 0.2241, 0.6173], ["Zr", 0.1574, 0.7568, 0.8047], ["O", 0.6098, 0.4914, 0.564], ["O", 0.9514, 0.5076, 0.7469], ["Al", 0.0977, 0.7076, 0.5733], ["O", 0.2123, 0.8838, 0.771], ["O", 0.8384, 0.292, 0.6793], ["O", 0.2848, 0.6854, 0.7846], ["O", 0.9971, 0.3909, 0.6534], ["Al", 0.1093, 0.4607, 0.876], ["Zr", 0.5629, 0.1781, 0.6804], ["Zr", 0.8709, 0.2965, 0.8137], ["O", 0.2563, 0.3876, 0.6156], ["O", 0.169, 0.229, 0.5596], ["O", 0.4609, 0.6389, 0.789], ["O", 0.4285, 0.8947, 0.5241], ["O", 0.4751, 0.2924, 0.8272], ["Al", 0.4983, 0.7864, 0.5507], ["O", 0.1892, 0.0453, 0.7028], ["O", 0.6759, 0.8278, 0.6629], ["O", 0.8259, 0.6592, 0.6484], ["Al", 0.0726, 0.8919, 0.6532], ["O", 0.6646, 0.1752, 0.8805], ["O", 0.4845, 0.256, 0.7375], ["O", 0.6809, 0.632, 0.8824], ["Al", 0.7581, 0.5373, 0.6522], ["O", 0.7008, 0.196, 0.7129], ["O", 0.7122, 0.6572, 0.7205], ["O", 0.5429, 0.7222, 0.6012], ["O", 0.485, 0.6521, 0.7086], ["O", 0.2329, 0.6734, 0.8568], ["O", 0.2033, 0.6356, 0.5984], ["Al", 0.8577, 0.9408, 0.5655], ["O", 0.8198, 0.3449, 0.7528], ["O", 0.1603, 0.2091, 0.656], ["O", 0.4925, 0.9148, 0.6351], ["Al", 0.5096, 0.3889, 0.7418], ["Zr", 0.377, 0.2228, 0.785], ["O", 0.1496, 0.8219, 0.5498], ["O", 0.7824, 0.2673, 0.6014], ["O", 0.0812, 0.5795, 0.9012], ["Zr", 0.5844, 0.6979, 0.7542], ["Zr", 0.2749, 0.9855, 0.8178], ["O", 0.6106, 0.2954, 0.9415], ["O", 0.6211, 0.0664, 0.5079], ["O", 0.8111, 0.319, 0.8778], ["Al", 0.3558, 0.1147, 0.8874], ["O", 0.6, 0.8906, 0.5696], ["O", 0.5979, 0.7532, 0.8157], ["Zr", 0.3728, 0.4115, 0.8436], ["O", 0.5806, 0.0294, 0.7015], ["O", 0.6412, 0.4089, 0.7415], ["Zr", 0.4282, 0.8582, 0.9142], ["Al", 0.3025, 0.3333, 0.9239], ["O", 0.5708, 0.8458, 0.7384], ["Zr", 0.6216, 0.3458, 0.5961], ["O", 0.2867, 0.948, 0.5958]]}, "definitions": "The barrier for holes is the channel's valence edge less the insulator's, and that for electrons is the insulator's conduction edge less the channel's. By our own rule, the glass's valence edge passes over one filled level for every 20 anions, which in oxides usually puts it 0.2 to 0.7 eV under the highest, and with nitrogen can put it further. Its conduction edge passes over up to as many empty levels that are spread over fewer than ten atoms.", "notes_on_the_results": {"caveats": ["The channel has next to no gap in this calculation, and any that the real one has would lower the barrier for electrons."]}, "run_times": ["r²SCAN and HSE06 on the channel's crystal in our DFT code (8 atoms): 59 s on 16 vCPUs (AMD EPYC).", "melt, quench and vibrations of the glass with PET-MAD, 6 runs (112 atoms): 2,454 to 3,212 s each on 4 vCPUs (AMD EPYC).", "r²SCAN relaxation of the glass in our DFT code, 6 runs (112 atoms): 98 to 473 s each on 16 vCPUs (AMD EPYC, Intel Xeon).", "levels of the glass in our DFT code, once with HSE06 and twice with dielectric-dependent PBE0, 6 runs (112 atoms): 279 to 484 s each on 16 vCPUs (AMD EPYC, Intel Xeon).", "melt and quench of the insulator on the channel with PET-MAD, 10 runs (282 atoms): 693 to 4,387 s each on 16 vCPUs (AMD EPYC, Intel Xeon).", "r²SCAN relaxation of the stack in our DFT code, 10 runs (282 atoms): 493 to 1,653 s each on 16 vCPUs (AMD EPYC, Intel Xeon)."]}